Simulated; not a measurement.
{"formula": "C28H30O2S2", "space_group": "P-1", "property": "electric field gradients and quadrupole couplings", "method": {"name": "r²SCAN+rVV10", "program": "dft", "known_error": "In our tests on 74 crystals, 83 quadrupole couplings of various elements lay typically 10% from the measured ones, and within 25% four times in five, though small ones can be far off."}, "notes": ["The gradients are for atoms at rest. Vzz is the tensor's principal value of largest size. A coupling is the size of eQVzz/h, for the isotope's tabulated quadrupole moment Q (Stone, IAEA, INDC(NDS)-0833, 2021). A site's number counts its element's sites in the structure's order.", "Our tests had no ²H. Where water or a CH₃, NH₃ or NH₄ group turns, a measured coupling is an average, and can be far smaller."], "caution": "Some of these results are doubtful; see the notes after them.", "structure": {"cell": {"a": 4.988, "b": 7.679, "c": 15.224, "alpha": 88.31, "beta": 88.07, "gamma": 77.56}, "sites": [["C", "2i", 0.0224, 0.2652, 0.4724], ["C", "2i", 0.0519, 0.1723, 0.5589], ["C", "2i", 0.1375, 0.1668, 0.9562], ["C", "2i", 0.1344, 0.7482, 0.7892], ["C", "2i", 0.1389, 0.4568, 0.8728], ["C", "2i", 0.1802, 0.7601, 0.3902], ["C", "2i", 0.1642, 0.0111, 0.6878], ["C", "2i", 0.2478, 0.0422, 0.6031], ["C", "2i", 0.2515, 0.606, 0.522], ["C", "2i", 0.309, 0.297, 0.9218], ["C", "2i", 0.3085, 0.877, 0.7527], ["C", "2i", 0.3052, 0.591, 0.8395], ["C", "2i", 0.3716, 0.6225, 0.4379], ["C", "2i", 0.375, 0.4845, 0.5853], ["H", "2i", -0.0256, 0.2314, 1.0017], ["H", "2i", -0.0316, 0.8195, 0.8324], ["H", "2i", -0.0311, 0.5232, 0.9159], ["H", "2i", 0.0336, 0.7006, 0.7348], ["H", "2i", 0.0378, 0.1163, 0.9024], ["H", "2i", 0.0423, 0.4095, 0.8171], ["H", "2i", 0.2608, 0.052, 0.9908], ["H", "2i", 0.2756, 0.4736, 0.6491], ["H", "2i", 0.3811, 0.9429, 0.8074], ["H", "2i", 0.4018, 0.6397, 0.8949], ["H", "2i", 0.4098, 0.3445, 0.9764], ["H", "2i", 0.4425, 0.9696, 0.5763], ["H", "2i", 0.4754, 0.2288, 0.878], ["H", "2i", 0.4758, 0.5238, 0.7967], ["H", "2i", 0.492, 0.8022, 0.7186], ["O", "2i", 0.1821, 0.2471, 0.4095], ["S", "2i", 0.1602, 0.8565, 0.2881]], "relaxed_in": "r²SCAN+rVV10", "starting_structure": "a measured one from the Crystallography Open Database"}, "values": {"sites": {"C1": {"Vzz_1e21_V_per_m2": 4.42, "asymmetry": 0.05}, "C2": {"Vzz_1e21_V_per_m2": 1.51, "asymmetry": 0.31}, "C3": {"Vzz_1e21_V_per_m2": 0.33, "asymmetry": 0.16}, "C4": {"Vzz_1e21_V_per_m2": -0.73, "asymmetry": 0.78}, "C5": {"Vzz_1e21_V_per_m2": -0.36, "asymmetry": 0.08}, "C6": {"Vzz_1e21_V_per_m2": -2.29, "asymmetry": 0.11}, "C7": {"Vzz_1e21_V_per_m2": -2.57, "asymmetry": 0.45}, "C8": {"Vzz_1e21_V_per_m2": 2.28, "asymmetry": 0.34}, "C9": {"Vzz_1e21_V_per_m2": 2.39, "asymmetry": 0.32}, "C10": {"Vzz_1e21_V_per_m2": -0.37, "asymmetry": 0.53}, "C11": {"Vzz_1e21_V_per_m2": 0.97, "asymmetry": 0.95}, "C12": {"Vzz_1e21_V_per_m2": -0.27, "asymmetry": 0.39}, "C13": {"Vzz_1e21_V_per_m2": 2.3, "asymmetry": 0.67}, "C14": {"Vzz_1e21_V_per_m2": 2.8, "asymmetry": 0.08}, "H1": {"Vzz_1e21_V_per_m2": 2.8, "asymmetry": 0.02, "isotope": "2H", "quadrupole_coupling_size_MHz": 0.194, "highest_NQR_line_MHz": 0.146}, "H2": {"Vzz_1e21_V_per_m2": 2.7, "asymmetry": 0.04, "isotope": "2H", "quadrupole_coupling_size_MHz": 0.187, "highest_NQR_line_MHz": 0.142}, "H3": {"Vzz_1e21_V_per_m2": 2.71, "asymmetry": 0.03, "isotope": "2H", "quadrupole_coupling_size_MHz": 0.187, "highest_NQR_line_MHz": 0.142}, "H4": {"Vzz_1e21_V_per_m2": 2.65, "asymmetry": 0.02, "isotope": "2H", "quadrupole_coupling_size_MHz": 0.183, "highest_NQR_line_MHz": 0.138}, "H5": {"Vzz_1e21_V_per_m2": 2.81, "asymmetry": 0.02, "isotope": "2H", "quadrupole_coupling_size_MHz": 0.194, "highest_NQR_line_MHz": 0.147}, "H6": {"Vzz_1e21_V_per_m2": 2.69, "asymmetry": 0.03, "isotope": "2H", "quadrupole_coupling_size_MHz": 0.186, "highest_NQR_line_MHz": 0.141}, "H7": {"Vzz_1e21_V_per_m2": 2.82, "asymmetry": 0.02, "isotope": "2H", "quadrupole_coupling_size_MHz": 0.195, "highest_NQR_line_MHz": 0.147}, "H8": {"Vzz_1e21_V_per_m2": 2.87, "asymmetry": 0.05, "isotope": "2H", "quadrupole_coupling_size_MHz": 0.198, "highest_NQR_line_MHz": 0.151}, "H9": {"Vzz_1e21_V_per_m2": 2.71, "asymmetry": 0.02, "isotope": "2H", "quadrupole_coupling_size_MHz": 0.187, "highest_NQR_line_MHz": 0.141}, "H10": {"Vzz_1e21_V_per_m2": 2.72, "asymmetry": 0.02, "isotope": "2H", "quadrupole_coupling_size_MHz": 0.188, "highest_NQR_line_MHz": 0.142}, "H11": {"Vzz_1e21_V_per_m2": 2.74, "asymmetry": 0.02, "isotope": "2H", "quadrupole_coupling_size_MHz": 0.189, "highest_NQR_line_MHz": 0.143}, "H12": {"Vzz_1e21_V_per_m2": 2.79, "asymmetry": 0.06, "isotope": "2H", "quadrupole_coupling_size_MHz": 0.192, "highest_NQR_line_MHz": 0.147}, "H13": {"Vzz_1e21_V_per_m2": 2.73, "asymmetry": 0.02, "isotope": "2H", "quadrupole_coupling_size_MHz": 0.188, "highest_NQR_line_MHz": 0.142}, "H14": {"Vzz_1e21_V_per_m2": 2.69, "asymmetry": 0.02, "isotope": "2H", "quadrupole_coupling_size_MHz": 0.186, "highest_NQR_line_MHz": 0.14}, "H15": {"Vzz_1e21_V_per_m2": 2.66, "asymmetry": 0.04, "isotope": "2H", "quadrupole_coupling_size_MHz": 0.184, "highest_NQR_line_MHz": 0.139}, "O": {"Vzz_1e21_V_per_m2": -17.3, "asymmetry": 0.29, "Vzz_axis": "at 90° to its shortest bond (to C)", "isotope": "17O", "quadrupole_coupling_size_MHz": 10.7, "highest_NQR_line_MHz": 3.16}, "S": {"Vzz_1e21_V_per_m2": 15.8, "asymmetry": 0.45, "isotope": "33S", "quadrupole_coupling_size_MHz": 26.5, "highest_NQR_line_MHz": 13.7}}}, "ground_state": {"method": "r²SCAN+rVV10", "program": "dft", "energy_above_hull_meV_per_atom": 138, "magnetic_order": "none"}, "notes_on_the_results": {"notes": ["By Löwdin's projections, O's p orbital along the axis of Vzz holds 1.84 electrons, and the two across it 1.43 each on average. These counts move charge from anions to cations, so they compare only between sites with like neighbours, and to about 0.03 electron. In our tests such counts followed large changes of a gradient, but not always those of about 10%.", "Where the asymmetry is near 1, Vzz's sign and axis say little.", "The remaining notes are on the crystal's structure and ground state.", "Its volume ends 8% smaller than in the measured structure from which it began. The calculation leaves out thermal and zero-point expansion.", "In our tests on crystals of molecules, so narrow a gap in r²SCAN+rVV10 was typically 25 to 40% narrower than HSE06's, which may itself be too narrow."]}, "run_times": {"this_property": ["r²SCAN+rVV10 single point with electric field gradients (62 atoms, 80 k-points): 27 s on 16 vCPUs (AMD EPYC).", "r²SCAN+rVV10 single point (62 atoms, 80 k-points): 41 s on 16 vCPUs (AMD EPYC).", "Together these used 18 vCPU-minutes."]}}